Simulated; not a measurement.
{"series": "Capture at the levels of Ga_Hf–Mg_Hf in Hf₀.₅Zr₀.₅O₂ in hafnia's polar orthorhombic form, with Hf and Zr in alternate (001) planes", "what_changes": "the charge", "about": "These values are gathered from the members' own records, and the series may have further members that aren't given here. A pair of members is compared in the methods that have both. The methods disagree on it if two put it in opposite orders, each by more than any stated margin, and it's otherwise too close to tell if one is within that margin. Signs are counted likewise. A percentage is null where the mean size is within the margin. Agreement between methods doesn't show that they're right.", "quantities": [{"quantity": "the level above the valence band, in eV", "methods_and_checks": ["DFT, in supercells of 120 to 224 sites, with the screened hybrid HSE06, r²SCAN with 1/ε∞ of exact exchange (DD-r²SCAN), the middle-range hybrid HISS and plain r²SCAN. Each has its own band edges and its own curves, along the line between the two charges' minima. A small v is a vacancy. HSE06's levels passed their lab check, missing 55 measured ones, mostly in Si, Ge and GaN, by 0.13 eV on average (10% of the gap), while HISS's and r²SCAN's failed it. HSE06's differences within a host missed by 0.14 eV, nearly their own mean size, its only three in oxides were about 0.4 eV too shallow, and no gate oxide or silicon nitride was checked."], "members": [{"member": "(+2/+1)", "note": "Its own record has further notes. Its +2 is a form that was reached from a neighbouring charge, 1.09 eV (19% of the gap) under the search's, and other members may have such a form uncounted. It's outside the gap in r²SCAN.", "HSE06": 0.39, "DD-r²SCAN": 0.78, "HISS": 0.88}, {"member": "(+1/0)", "note": "0 is never the stable charge. Its own record has further notes.", "HSE06": 1.52, "DD-r²SCAN": 1.67, "HISS": 2.06, "r²SCAN": 0.45}, {"member": "(0/-1)", "note": "0 is never the stable charge.", "HSE06": 0.86, "DD-r²SCAN": 1.22, "HISS": 1.33}, {"member": "(-1/-2)", "note": "-2 is never the stable charge. Its own record has further notes.", "HSE06": 2.35, "DD-r²SCAN": 2.46, "HISS": 2.9}, {"member": "(-2/-3)", "note": "-2 is never the stable charge. Its own record has further notes.", "HSE06": 1.41, "DD-r²SCAN": 1.86}]}, {"quantity": "the mean of the two charges' relaxation energies, in eV", "methods_and_checks": ["DFT, in supercells of 120 to 224 sites, with the screened hybrid HSE06, r²SCAN with 1/ε∞ of exact exchange (DD-r²SCAN), the middle-range hybrid HISS and plain r²SCAN. Each has its own band edges and its own curves, along the line between the two charges' minima. A small v is a vacancy. These missed their lab check: 20 in HSE06, mostly in GaN, were too large by 0.17 eV on average (53% of their mean), as an offset and not a factor, though changes within a host were good to 28%."], "members": [{"member": "(+2/+1)", "note": "Its own record has further notes. Its +2 is a form that was reached from a neighbouring charge, 1.09 eV (19% of the gap) under the search's, and other members may have such a form uncounted. HSE06's and DD-r²SCAN's rest on an extended curve.", "HSE06": 1.11, "DD-r²SCAN": 1.22, "HISS": 1.36}, {"member": "(+1/0)", "note": "0 is never the stable charge. Its own record has further notes. HSE06's and DD-r²SCAN's rest on an extended curve. In r²SCAN the relaxation energy of Ga_Hf–Mg_Hf(+1) is from a calculated point that the curves leave out, where the carrier has partly spread.", "HSE06": 3.27, "DD-r²SCAN": 3.37, "HISS": 3.82}, {"member": "(0/-1)", "note": "0 is never the stable charge. HSE06's, DD-r²SCAN's and r²SCAN's rest on an extended curve.", "HSE06": 1.5, "DD-r²SCAN": 1.57, "HISS": 1.65}, {"member": "(-1/-2)", "note": "-2 is never the stable charge. Its own record has further notes. HSE06's, DD-r²SCAN's, HISS's and r²SCAN's rest on an extended curve. In r²SCAN the relaxation energy of Ga_Hf–Mg_Hf(-1) is from a calculated point that the curves leave out, where the carrier has partly spread.", "HSE06": 3.55, "DD-r²SCAN": 3.76, "HISS": 4.29}, {"member": "(-2/-3)", "note": "-2 is never the stable charge. Its own record has further notes.", "HSE06": 1.52, "DD-r²SCAN": 1.51}]}, {"quantity": "the classical barrier to capturing an electron, in eV, where the level is in the gap and the curves give one under 2.5", "methods_and_checks": ["DFT, in supercells of 120 to 224 sites, with the screened hybrid HSE06, r²SCAN with 1/ε∞ of exact exchange (DD-r²SCAN), the middle-range hybrid HISS and plain r²SCAN. Each has its own band edges and its own curves, along the line between the two charges' minima. A small v is a vacancy. These missed their lab check: half of 16 in HSE06 were 0.12 to 2.3 eV where the measured activation energy is under 0.09, so a high one doesn't show that the real capture is slow."], "members": [{"member": "(+2/+1)", "note": "Its own record has further notes. Its +2 is a form that was reached from a neighbouring charge, 1.09 eV (19% of the gap) under the search's, and other members may have such a form uncounted. HSE06's is over 2.5."}, {"member": "(+1/0)", "note": "0 is never the stable charge. Its own record has further notes. HSE06's, DD-r²SCAN's and HISS's rest on an extended curve.", "HSE06": 0.0, "DD-r²SCAN": 0.02, "HISS": 0.0}, {"member": "(0/-1)", "note": "0 is never the stable charge. DD-r²SCAN's rests on an extended curve."}, {"member": "(-1/-2)", "note": "-2 is never the stable charge. Its own record has further notes. HSE06's, DD-r²SCAN's, HISS's and r²SCAN's rest on an extended curve.", "HSE06": 0.05, "DD-r²SCAN": 0.01, "HISS": 0.08, "r²SCAN": 0.03}, {"member": "(-2/-3)", "note": "-2 is never the stable charge. Its own record has further notes."}]}, {"quantity": "the classical barrier to capturing a hole, in eV, where the level is in the gap and the curves give one under 2.5", "methods_and_checks": ["DFT, in supercells of 120 to 224 sites, with the screened hybrid HSE06, r²SCAN with 1/ε∞ of exact exchange (DD-r²SCAN), the middle-range hybrid HISS and plain r²SCAN. Each has its own band edges and its own curves, along the line between the two charges' minima. A small v is a vacancy. These missed their lab check: half of 16 in HSE06 were 0.12 to 2.3 eV where the measured activation energy is under 0.09, so a high one doesn't show that the real capture is slow."], "members": [{"member": "(+2/+1)", "note": "Its own record has further notes. Its +2 is a form that was reached from a neighbouring charge, 1.09 eV (19% of the gap) under the search's, and other members may have such a form uncounted. DD-r²SCAN's rests on an extended curve.", "DD-r²SCAN": 0.03, "HISS": 0.04}, {"member": "(+1/0)", "note": "0 is never the stable charge. Its own record has further notes."}, {"member": "(0/-1)", "note": "0 is never the stable charge. HSE06's, DD-r²SCAN's, HISS's and r²SCAN's rest on an extended curve.", "HSE06": 0.05, "DD-r²SCAN": 0.0, "HISS": 0.04}, {"member": "(-1/-2)", "note": "-2 is never the stable charge. Its own record has further notes."}, {"member": "(-2/-3)", "note": "-2 is never the stable charge. Its own record has further notes. HSE06's and DD-r²SCAN's rest on an extended curve.", "HSE06": 0.0, "DD-r²SCAN": 0.03}]}]}